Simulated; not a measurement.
{"material": "amorphous Al₈₀Hf₂₀ oxynitride with 50% N", "nominal_atomic_percent": {"Al": 35.09, "Hf": 8.77, "N": 28.07, "O": 28.07}, "how_its_cells_were_made": "The learned potential PET-MAD-S 1.6 cooled 6 melts of about 99 atoms (starting temperature 4000 to 4400 K) at 88 to 280 K/ps, with its pressure corrected to DFT's, to 45% of their starting temperature, and then to 300 K in a few ps. VASP, in r²SCAN+rVV10 without spin, then relaxed each glass's atoms and volume at 0 K. Springs kept the hot anions from pairing. So fast a quench leaves more disorder than a real glass has, and the composition may really crystallise or unmix.", "cells": 6, "density": {"method": "The volume that VASP's r²SCAN+rVV10 gave after the learned potential's quench.", "known_error": "It was 4% from the measured density (root mean square) in 45 oxide glasses and dense films.", "g_per_cm3": 4.86}, "thermal_conductivity": {"method": "Calculated by the harmonic theory of Allen and Feldman, in r²SCAN+rVV10 without spin, by our plane-wave PAW DFT code. That relaxed each cell's atoms again at its volume, to 0.003 eV/Å, and found its force constants by perturbation theory, at 500 eV and Γ. They were interpolated to 4×4×4 wavevectors, with the long-ranged forces of the Born charges. A mode's diffusivity sums its couplings to the others by the heat flux, and we gave that sum's delta function a Gaussian's standard deviation of 1.4 to 1.6 meV, which is four spacings of the lower half of the modes. The modes have Bose–Einstein statistics, and the structure is frozen at every temperature. Anharmonicity, the long free paths of sound waves, any electrons' heat and a film's interfaces are left out.", "known_error": "It usually reads low, and it failed its check on films. For about 55 bulk oxide glasses at room temperature, it gave a median 0.8 of the measured value, and 0.65 to 1.1 for eight in ten. About a quarter of those were measured as diffusivities, which we multiplied by our own heat capacities. For 19 oxide and nitride films the median was 0.8 too, but that range was 0.5 to 1.6, and it predicted the changes between one laboratory's films no better than assuming none. In–Zn and In–Ga–Zn oxides read 0.45 to 0.75, and no oxide of Hf or Zr could be checked. Other temperatures are nearly unchecked, and the cold values can be much lower still, as Si₃N₄'s was at 100 K.", "numerical_tests": "In tests on three to fourteen oxide cells each, other k-points, a higher cutoff or HSE06 moved the value at 300 K by under 2%. Twice the atoms moved Al₂O₃'s by 2%, and SiO₂'s by −1 ± 8%. VASP's force constants, with our own sum, agreed within 3% in two cells.", "cautions": ["Some of these results are doubtful; see the notes after them."], "at_300_k_w_per_m_k": 1.05, "its_standard_error_over_the_cells": 0.03, "by_cell_at_300_k_w_per_m_k": {"1": 0.991, "2": 0.979, "3": 0.986, "4": 1.06, "5": 1.12, "6": 1.14}, "thermal_diffusivity_at_300_k_mm2_per_s": 0.438, "by_temperature_w_per_m_k": {"100 K": 0.379, "150 K": 0.611, "200 K": 0.798, "250 K": 0.94, "300 K": 1.05, "400 K": 1.18, "500 K": 1.26, "600 K": 1.31}, "notes_on_the_results": {"cautions": ["In cell 5, some interpolated modes away from Γ are imaginary, and are left out."]}}, "minimum_thermal_conductivity": {"method": "Cahill and Pohl's formula, for comparison, with the speeds of sound from Voigt's averages of VASP's r²SCAN+rVV10 elastic constants. For those a learned potential proposed how the ions follow a strain.", "known_error": "For about 75 oxides and nitrides, the value at 300 K was a median 1.0 times the measured one, and 0.7 to 1.6 for eight in ten. Such cells' Young's moduli average about a fifth under the measured ones, so the speeds are probably a tenth low.", "longitudinal_and_transverse_speeds_km_per_s": [6.98, 3.85], "at_300_k_w_per_m_k": 1.3, "at_high_temperature_w_per_m_k": 1.6}, "thermodynamics": {"method": "Our harmonic sums over the same r²SCAN+rVV10 modes of our DFT code, at constant volume.", "known_error": "They weren't checked against measurements. They leave out anharmonicity, expansion, the glass transition and the configurational entropy.", "heat_capacity_j_per_g_k": {"100 K": 0.15, "150 K": 0.256, "200 K": 0.351, "250 K": 0.429, "300 K": 0.491, "400 K": 0.575, "500 K": 0.626, "600 K": 0.658}, "vibrational_entropy_at_300_k_j_per_k_and_mole_of_atoms": 14.3, "zero_point_energy_mev_per_atom": 87.3}, "vibrations": {"method": "Our sums over the same harmonic r²SCAN+rVV10 modes and Allen–Feldman diffusivities of our DFT code, with the cells pooled. A participation ratio is 1 where all atoms share a mode's energy equally.", "known_error": "They weren't checked against measurements. In four cells of various glasses, VASP's wavenumbers agreed within about 5 cm⁻¹ (root mean square). So small a cell describes the lowest band poorly, and overstates a localised mode's participation ratio.", "columns": ["per cent of the modes", "their mean diffusivity in mm²/s", "per cent of the conductivity at 300 K", "their mean participation ratio at Γ", "per cent of the infrared intensity at Γ, by the Born charges of every cell"], "by_wavenumber_per_cm": {"0 to 100": [4.2, 0.723, 10.4, 0.1, 0.5], "100 to 200": [11.0, 0.432, 15.7, 0.26, 2.7], "200 to 300": [13.8, 0.518, 22.0, 0.44, 5.7], "300 to 400": [13.8, 0.52, 19.7, 0.44, 8.2], "400 to 500": [12.5, 0.426, 12.7, 0.42, 12.0], "500 to 600": [12.7, 0.336, 8.6, 0.39, 19.5], "600 to 700": [11.5, 0.271, 5.1, 0.33, 25.1], "700 to 800": [10.2, 0.262, 3.5, 0.26, 15.9], "800 to 900": [7.2, 0.25, 1.8, 0.18, 7.7], "900 to 1000": [2.9, 0.156, 0.4, 0.07, 2.5], "1000 to 1100": [0.1, 0.027, 0.0, 0.02, 0.1]}}, "dielectric_response": {"method": "Perturbation theory in r²SCAN+rVV10 by our DFT code, on a shifted 2×2×2 mesh, with the ions' part from the harmonic modes at Γ. One soft mode can dominate that part in a cell, so these are medians over every cell.", "known_error": "These weren't themselves checked against measurements. In 356 oxide cells both constants were a median 2% above those of a method in VASP, whose static constant erred by about 25% against measured oxides. That one was 1.6 to 1.8 times too high for five of nine films with much La or Zr, and only 0.4 to 0.6 of the four highest measured constants, those of Nb₂O₅, SrTa₂O₆, LaLuO₃ and a bismuth borate.", "electronic_dielectric_constant": 4.09, "static_dielectric_constant": 13.1, "mean_born_charges_e": {"Al": 2.73, "Hf": 4.4, "N": -2.56, "O": -2.2}}, "notes_on_the_results": {"remarks": ["1 of the 6 melts showed Bragg peaks at first, and ended amorphous only when cooled again, faster."]}, "run_times": ["r²SCAN+rVV10 relaxation, perturbation theory with a field and Allen–Feldman sums in our DFT code, 6 runs (98 to 105 atoms): 395 to 568 s each on 16 vCPUs (AMD EPYC)."]}